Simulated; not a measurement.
{"material": "amorphous AlSmO₃ on Si", "family": "amorphous insulators on silicon, germanium and other cubic channels", "design": {"channel": "Si", "host": "Al", "guest": "Sm", "share": 0.5, "nitrogen": 0}, "what": "one periodic stack of amorphous AlSmO₃ and Si(001), with two interfaces", "formula": "Al24Sm24O88Si88", "method": "A stack is periodic, with two abrupt interfaces on Si(001), and has no native oxide, interlayer, hydrogen or fixed charge. The insulator has just enough extra anions to take the electrons of the faces' cut bonds. The insulator was melted and quenched between the faces by the learned potential PET-MAD, with every mass set to 25 u, under restraints that keep the channel whole, its back bonds free of anions, the anions apart and the film unpolarised. Then r²SCAN relaxed it for up to about eight steps at one k-point, with the channel's inner planes held, and lined up the two sides by the potentials at their atoms. The insulator's edges are medians over 6 cells of the glass alone, which PET-MAD quenched and r²SCAN relaxed. They are from PBE0 with 1/ε∞ of exact exchange, in one snapshot of PET-MAD's zero-point and 300 K vibrations. The channel's edges are HSE06's at r²SCAN's lattice, with the valence edge raised as spin–orbit coupling raises r²SCAN's. The code is our DFT code, but for the channel's lattice and spin–orbit shift and the glass's ε∞, which are VASP's.", "check_against_measurements": {"summary": "This method failed its check, against internal photoemission from one group on 12 channels and photoemission from seven groups on silicon. Between channels, a change in the insulator's conduction edge over the channel's valence edge was 0.68 eV off (root mean square), where 0.5 was allowed and predicting no change gives 0.70. A change of insulator was 0.69 eV off for electrons, against 0.64, and 0.87 for holes, against 0.92. Without silica, both were about twice as far off as predicting no change. Against internal photoemission, the conduction edges of insulators other than silica lay 0.5 eV too low on silicon, on average, and 0.5 eV too high on germanium. Barriers for holes were 0.7 eV too high on average, and Al₂O₃'s and HfO₂'s on silicon 0.9 to 2.3 eV too high. Nine of the alloy channels weren't compared, SiGe among them. The channel's gap, which the barrier for electrons subtracts, is unchecked, as are the density, the permittivity and the bonds.", "properties": {}}, "known_limit": "Where our DFT code holds a lanthanide's 4f shell in the core, it uses pslibrary's PAW files with an added f projector. That projector was set by agreement with VASP, so a repeat in VASP isn't wholly independent.", "caveats": ["The potential feels no long-range field, and it sets where the ions near the interface end up, and so the interface's dipole. Melting eight pairs again in r²SCAN moved their mean barriers by up to 0.7 eV, and the standard errors leave that out.", "A stack has a gap if r²SCAN gives it over 0.3 eV at its one k-point. The others are averaged in, and the mean is unsound if they are the majority.", "The learned potential treated Sm as Y. DFT has Sm with its 4f shell in the core, so the edges leave out any 4f levels.", "By our own rule, a cell is partly crystallised if its cations' strongest Bragg peak is over half a perfect crystal's. Glassy ones have 0.15 to 0.4 of it, and some lie between.", "The hybrid's gaps of these glasses can miss those of real films by about 2 eV either way. Silica's is 9.9 eV against a measured 8.9 (Afanas'ev and Stesmans, 2000)."], "against_photoemission": "This very pair wasn't compared. In the check's Al₂O₃ on Si, the insulator's conduction edge over the channel's valence edge is 1.37 eV below the median of 4 series of measurements (whose values span 0.6 eV), and the barrier for holes is 1.87 eV above the median of 6 series of measurements (whose values span 1.0 eV). In the check's Al₂Hf₂O₇ on Si, the insulator's conduction edge over the channel's valence edge is 0.76 eV below one group's measured value, and the barrier for holes is 1.77 eV above one group's measured value. In the check's AlLaO₃ on Si, the insulator's conduction edge over the channel's valence edge is within 0.1 eV of one group's measured value, and the barrier for holes is 0.36 eV above what follows from that group's gap of the insulator. This design may miss by another amount.", "this_stack": {"electron_barrier_ev": 2.634, "hole_barrier_ev": 2.477, "r2scan_gap_at_one_k_point_ev": 0.027}, "mean_of_all_stacks": {"electron_barrier_ev": 2.06, "hole_barrier_ev": 3.05, "percent_with_a_gap": 90.0}, "partly_crystallised": false, "strongest_bragg_peak_of_the_cations": 0.18, "mean_atom_of_the_channel_faces": {"bonds_to_insulator_anions": 1.875, "bonds_to_insulator_cations": 0.0, "bonds_along_the_face": 0.125, "share_with_under_four_bonds": 0.0}, "largest_force_left_ev_angstrom": 0.571, "quench_ps": 14.1, "structure_from_learned_potential": {"lattice_angstrom": [[10.88, 0.0, 0.0], [0.0, 10.88, 0.0], [0.0, 0.0, 31.189]], "sites_fractional": [["Si", 0.0258, 0.0089, 0.4369], ["Si", 0.2359, 0.2151, 0.4384], ["Si", 0.9827, 0.4845, 0.4433], ["Si", 0.2738, 0.7692, 0.4297], ["Si", 0.4804, 0.9737, 0.4336], ["Si", 0.7846, 0.2696, 0.4421], ["Si", 0.5205, 0.5209, 0.4377], ["Si", 0.7321, 0.7261, 0.4378], ["Si", 0.1278, 0.3725, 0.3994], ["Si", 0.3759, 0.1202, 0.3915], ["Si", 0.1283, 0.8762, 0.389], ["Si", 0.3849, 0.6237, 0.3909], ["Si", 0.6306, 0.3706, 0.398], ["Si", 0.8824, 0.1263, 0.396], ["Si", 0.6258, 0.8671, 0.393], ["Si", 0.8785, 0.6213, 0.3955], ["Si", 0.0035, 0.2527, 0.3509], ["Si", 0.2516, 0.0015, 0.3466], ["Si", 0.9985, 0.7474, 0.3496], ["Si", 0.2488, 0.4973, 0.3515], ["Si", 0.5036, 0.2514, 0.351], ["Si", 0.7521, 0.0015, 0.3515], ["Si", 0.5026, 0.7504, 0.347], ["Si", 0.7496, 0.4982, 0.3509], ["Si", 0.125, 0.125, 0.3052], ["Si", 0.375, 0.375, 0.3052], ["Si", 0.125, 0.625, 0.3052], ["Si", 0.375, 0.875, 0.3052], ["Si", 0.625, 0.125, 0.3052], ["Si", 0.875, 0.375, 0.3052], ["Si", 0.625, 0.625, 0.3052], ["Si", 0.875, 0.875, 0.3052], ["Si", 0.0, 0.0, 0.2616], ["Si", 0.25, 0.25, 0.2616], ["Si", 0.0, 0.5, 0.2616], ["Si", 0.25, 0.75, 0.2616], ["Si", 0.5, 0.0, 0.2616], ["Si", 0.75, 0.25, 0.2616], ["Si", 0.5, 0.5, 0.2616], ["Si", 0.75, 0.75, 0.2616], ["Si", 0.125, 0.375, 0.218], ["Si", 0.375, 0.125, 0.218], ["Si", 0.125, 0.875, 0.218], ["Si", 0.375, 0.625, 0.218], ["Si", 0.625, 0.375, 0.218], ["Si", 0.875, 0.125, 0.218], ["Si", 0.625, 0.875, 0.218], ["Si", 0.875, 0.625, 0.218], ["Si", 0.0, 0.25, 0.1744], ["Si", 0.25, 0.0, 0.1744], ["Si", 0.0, 0.75, 0.1744], ["Si", 0.25, 0.5, 0.1744], ["Si", 0.5, 0.25, 0.1744], ["Si", 0.75, 0.0, 0.1744], ["Si", 0.5, 0.75, 0.1744], ["Si", 0.75, 0.5, 0.1744], ["Si", 0.125, 0.125, 0.1308], ["Si", 0.375, 0.375, 0.1308], ["Si", 0.125, 0.625, 0.1308], ["Si", 0.375, 0.875, 0.1308], ["Si", 0.625, 0.125, 0.1308], ["Si", 0.875, 0.375, 0.1308], ["Si", 0.625, 0.625, 0.1308], ["Si", 0.875, 0.875, 0.1308], ["Si", 0.9985, 0.0001, 0.0879], ["Si", 0.25, 0.2522, 0.0882], ["Si", 0.996, 0.5039, 0.0847], ["Si", 0.2488, 0.7505, 0.0867], ["Si", 0.4992, 0.0014, 0.0868], ["Si", 0.7459, 0.2543, 0.0844], ["Si", 0.5036, 0.4947, 0.0882], ["Si", 0.7561, 0.7457, 0.0885], ["Si", 0.1289, 0.3785, 0.0443], ["Si", 0.3742, 0.1306, 0.0437], ["Si", 0.1209, 0.8756, 0.0435], ["Si", 0.381, 0.6227, 0.0475], ["Si", 0.6177, 0.3784, 0.0378], ["Si", 0.8741, 0.1233, 0.0439], ["Si", 0.6266, 0.8668, 0.0478], ["Si", 0.8741, 0.633, 0.0381], ["Si", 0.0262, 0.2273, 0.0036], ["Si", 0.2309, 0.0184, 0.0023], ["Si", 0.9816, 0.7868, 0.9923], ["Si", 0.2699, 0.4944, 0.0014], ["Si", 0.462, 0.2729, 0.9927], ["Si", 0.7604, 0.9766, 0.0037], ["Si", 0.5275, 0.7199, 0.0033], ["Si", 0.6959, 0.5574, 0.0003], ["O", 0.2933, 0.9564, 0.9607], ["O", 0.9747, 0.2931, 0.9622], ["O", 0.6067, 0.9447, 0.7947], ["Sm", 0.1807, 0.7506, 0.8162], ["O", 0.2654, 0.2223, 0.5712], ["O", 0.1357, 0.106, 0.4537], ["O", 0.5521, 0.2906, 0.7892], ["Al", 0.6253, 0.1231, 0.5095], ["O", 0.358, 0.1009, 0.8532], ["Sm", 0.7295, 0.3474, 0.663], ["O", 0.5284, 0.6212, 0.8125], ["Sm", 0.4833, 0.2672, 0.8553], ["Al", 0.6929, 0.6414, 0.5234], ["O", 0.8984, 0.9441, 0.6031], ["O", 0.6987, 0.4764, 0.5355], ["O", 0.7447, 0.2029, 0.486], ["Al", 0.955, 0.5273, 0.85], ["O", 0.0161, 0.5503, 0.4899], ["O", 0.4818, 0.2007, 0.9485], ["Sm", 0.4441, 0.141, 0.6885], ["O", 0.2067, 0.7244, 0.4737], ["Al", 0.627, 0.1277, 0.6045], ["Al", 0.4262, 0.576, 0.5297], ["O", 0.8716, 0.4498, 0.6225], ["O", 0.7647, 0.99, 0.8697], ["O", 0.6228, 0.2911, 0.6013], ["Sm", 0.9793, 0.9305, 0.6718], ["O", 0.1596, 0.2888, 0.8863], ["Al", 0.9977, 0.9399, 0.7784], ["Sm", 0.7088, 0.8622, 0.7326], ["O", 0.9364, 0.2115, 0.5677], ["O", 0.1036, 0.2059, 0.7242], ["O", 0.042, 0.7897, 0.7604], ["O", 0.448, 0.4966, 0.4816], ["O", 0.3307, 0.3104, 0.7328], ["O", 0.32, 0.8365, 0.5795], ["Al", 0.6977, 0.6425, 0.8145], ["Sm", 0.2599, 0.7515, 0.9275], ["Al", 0.481, 0.365, 0.7451], ["Sm", 0.2673, 0.0277, 0.6068], ["Al", 0.0965, 0.198, 0.551], ["O", 0.8213, 0.2973, 0.7233], ["O", 0.1559, 0.889, 0.6463], ["O", 0.2691, 0.591, 0.5419], ["O", 0.2652, 0.1576, 0.6586], ["Al", 0.3738, 0.9407, 0.8481], ["O", 0.3019, 0.5841, 0.6511], ["Al", 0.224, 0.1483, 0.7581], ["Sm", 0.1795, 0.7182, 0.6129], ["O", 0.0112, 0.6769, 0.8551], ["Al", 0.6467, 0.903, 0.8474], ["O", 0.7944, 0.5259, 0.8347], ["O", 0.3414, 0.4167, 0.8337], ["O", 0.9912, 0.9363, 0.4802], ["O", 0.7582, 0.1353, 0.6378], ["O", 0.5317, 0.4578, 0.8812], ["Al", 0.1224, 0.2219, 0.6697], ["Sm", 0.9059, 0.8596, 0.5393], ["Al", 0.466, 0.9376, 0.7593], ["O", 0.1735, 0.238, 0.8031], ["O", 0.5554, 0.0255, 0.4737], ["O", 0.3028, 0.2481, 0.4824], ["O", 0.0835, 0.7667, 0.5454], ["Sm", 0.9807, 0.3102, 0.7668], ["O", 0.3664, 0.8794, 0.4517], ["Sm", 0.9181, 0.4209, 0.5505], ["O", 0.1266, 0.1209, 0.9892], ["Al", 0.4251, 0.5467, 0.8528], ["O", 0.1009, 0.3509, 0.536], ["O", 0.8823, 0.3781, 0.4598], ["O", 0.0609, 0.447, 0.8186], ["Sm", 0.237, 0.49, 0.7163], ["O", 0.7307, 0.529, 0.9521], ["Al", 0.5809, 0.3758, 0.5562], ["O", 0.684, 0.2368, 0.8752], ["O", 0.2758, 0.6341, 0.7678], ["Sm", 0.2462, 0.4223, 0.5858], ["Sm", 0.9374, 0.6502, 0.7301], ["Al", 0.8944, 0.1079, 0.6087], ["O", 0.1274, 0.3778, 0.6506], ["O", 0.6356, 0.6135, 0.4532], ["O", 0.8786, 0.9795, 0.7418], ["O", 0.7683, 0.7608, 0.4874], ["O", 0.9315, 0.4273, 0.8931], ["O", 0.6589, 0.5397, 0.6635], ["Sm", 0.6996, 0.1732, 0.757], ["Sm", 0.7246, 0.4264, 0.8939], ["O", 0.4962, 0.7801, 0.7312], ["Sm", 0.5168, 0.8749, 0.5737], ["O", 0.8644, 0.8815, 0.9835], ["O", 0.3593, 0.0598, 0.7459], ["O", 0.3153, 0.655, 0.8695], ["O", 0.0406, 0.4805, 0.731], ["Al", 0.0114, 0.2956, 0.9079], ["O", 0.6588, 0.0395, 0.5568], ["O", 0.5907, 0.7682, 0.6274], ["O", 0.9559, 0.1572, 0.8853], ["O", 0.6719, 0.0225, 0.9668], ["O", 0.8451, 0.1891, 0.8057], ["O", 0.3647, 0.3857, 0.9854], ["O", 0.4615, 0.5253, 0.7325], ["O", 0.5818, 0.0193, 0.7204], ["O", 0.9938, 0.9273, 0.8353], ["O", 0.375, 0.0276, 0.536], ["Al", 0.0185, 0.4964, 0.6384], ["O", 0.8031, 0.6923, 0.5624], ["O", 0.466, 0.7809, 0.9607], ["O", 0.2315, 0.8919, 0.8714], ["O", 0.016, 0.6436, 0.661], ["O", 0.5388, 0.694, 0.5345], ["O", 0.0734, 0.539, 0.5864], ["O", 0.1367, 0.0217, 0.7815], ["O", 0.7581, 0.6873, 0.7648], ["Al", 0.3695, 0.1866, 0.5279], ["O", 0.1186, 0.0384, 0.5534], ["Sm", 0.9024, 0.8276, 0.883], ["Al", 0.8113, 0.1426, 0.8592], ["Al", 0.1906, 0.3648, 0.8374], ["Sm", 0.7748, 0.6702, 0.6307], ["O", 0.5706, 0.289, 0.7045], ["O", 0.5097, 0.9143, 0.8782], ["Al", 0.4357, 0.6631, 0.7669], ["Sm", 0.1362, 0.0853, 0.8524], ["O", 0.0407, 0.7771, 0.9448], ["O", 0.5233, 0.2428, 0.5266], ["Sm", 0.4934, 0.9949, 0.9414], ["O", 0.2241, 0.5865, 0.9655], ["O", 0.3736, 0.8568, 0.7997], ["O", 0.013, 0.1245, 0.6468], ["O", 0.833, 0.7874, 0.6841], ["Al", 0.1336, 0.6368, 0.5154], ["O", 0.7229, 0.7605, 0.8528], ["Sm", 0.2204, 0.91, 0.5145], ["O", 0.4892, 0.0532, 0.6221], ["O", 0.4491, 0.4607, 0.5691], ["Sm", 0.4929, 0.6421, 0.6703]]}, "structure_after_r2scan": {"lattice_angstrom": [[10.88, 0.0, 0.0], [0.0, 10.88, 0.0], [0.0, 0.0, 31.189]], "sites_fractional": [["Si", 0.0274, 0.0128, 0.4355], ["Si", 0.2338, 0.2174, 0.4336], ["Si", 0.9823, 0.4855, 0.4403], ["Si", 0.2723, 0.7607, 0.4309], ["Si", 0.4807, 0.9742, 0.4322], ["Si", 0.7781, 0.2734, 0.44], ["Si", 0.5134, 0.5216, 0.4363], ["Si", 0.7332, 0.7216, 0.4355], ["Si", 0.1238, 0.3726, 0.3966], ["Si", 0.3745, 0.1173, 0.3888], ["Si", 0.1274, 0.8717, 0.3899], ["Si", 0.3798, 0.6214, 0.389], ["Si", 0.623, 0.3694, 0.3967], ["Si", 0.8809, 0.1277, 0.3954], ["Si", 0.6284, 0.8687, 0.3922], ["Si", 0.8793, 0.6212, 0.3926], ["Si", 0.0008, 0.2519, 0.3499], ["Si", 0.2485, 0.9968, 0.3466], ["Si", 0.9989, 0.7481, 0.3487], ["Si", 0.2461, 0.4959, 0.3499], ["Si", 0.5012, 0.2493, 0.3497], ["Si", 0.7523, 0.0025, 0.3509], ["Si", 0.5025, 0.7504, 0.3475], ["Si", 0.7474, 0.4965, 0.3505], ["Si", 0.125, 0.125, 0.3052], ["Si", 0.375, 0.375, 0.3052], ["Si", 0.125, 0.625, 0.3052], ["Si", 0.375, 0.875, 0.3052], ["Si", 0.625, 0.125, 0.3052], ["Si", 0.875, 0.375, 0.3052], ["Si", 0.625, 0.625, 0.3052], ["Si", 0.875, 0.875, 0.3052], ["Si", 0.0, 0.0, 0.2616], ["Si", 0.25, 0.25, 0.2616], ["Si", 0.0, 0.5, 0.2616], ["Si", 0.25, 0.75, 0.2616], ["Si", 0.5, 0.0, 0.2616], ["Si", 0.75, 0.25, 0.2616], ["Si", 0.5, 0.5, 0.2616], ["Si", 0.75, 0.75, 0.2616], ["Si", 0.125, 0.375, 0.218], ["Si", 0.375, 0.125, 0.218], ["Si", 0.125, 0.875, 0.218], ["Si", 0.375, 0.625, 0.218], ["Si", 0.625, 0.375, 0.218], ["Si", 0.875, 0.125, 0.218], ["Si", 0.625, 0.875, 0.218], ["Si", 0.875, 0.625, 0.218], ["Si", 0.0, 0.25, 0.1744], ["Si", 0.25, 0.0, 0.1744], ["Si", 0.0, 0.75, 0.1744], ["Si", 0.25, 0.5, 0.1744], ["Si", 0.5, 0.25, 0.1744], ["Si", 0.75, 0.0, 0.1744], ["Si", 0.5, 0.75, 0.1744], ["Si", 0.75, 0.5, 0.1744], ["Si", 0.125, 0.125, 0.1308], ["Si", 0.375, 0.375, 0.1308], ["Si", 0.125, 0.625, 0.1308], ["Si", 0.375, 0.875, 0.1308], ["Si", 0.625, 0.125, 0.1308], ["Si", 0.875, 0.375, 0.1308], ["Si", 0.625, 0.625, 0.1308], ["Si", 0.875, 0.875, 0.1308], ["Si", 0.9982, 0.0015, 0.088], ["Si", 0.2489, 0.2538, 0.0885], ["Si", 0.9949, 0.5057, 0.0856], ["Si", 0.2467, 0.7528, 0.087], ["Si", 0.498, 0.0037, 0.087], ["Si", 0.7446, 0.2561, 0.0844], ["Si", 0.5017, 0.4958, 0.0879], ["Si", 0.7541, 0.7498, 0.0885], ["Si", 0.1278, 0.3814, 0.0455], ["Si", 0.3747, 0.1344, 0.0441], ["Si", 0.1204, 0.878, 0.043], ["Si", 0.378, 0.626, 0.0479], ["Si", 0.6192, 0.3825, 0.0372], ["Si", 0.8752, 0.127, 0.0446], ["Si", 0.6255, 0.8731, 0.0472], ["Si", 0.8743, 0.6348, 0.0395], ["Si", 0.0251, 0.2333, 0.0041], ["Si", 0.2282, 0.0266, 0.003], ["Si", 0.979, 0.7862, 0.9932], ["Si", 0.2671, 0.4957, 0.0021], ["Si", 0.4619, 0.2784, 0.9935], ["Si", 0.7646, 0.9823, 0.0037], ["Si", 0.5262, 0.7226, 0.005], ["Si", 0.6946, 0.5686, 0.0028], ["O", 0.2931, 0.9645, 0.9619], ["O", 0.9706, 0.306, 0.9643], ["O", 0.59, 0.9572, 0.7935], ["Sm", 0.1708, 0.7676, 0.8174], ["O", 0.2449, 0.2406, 0.5583], ["O", 0.1445, 0.1026, 0.4495], ["O", 0.5556, 0.2993, 0.7923], ["Al", 0.6216, 0.1325, 0.5082], ["O", 0.3472, 0.1136, 0.8528], ["Sm", 0.7426, 0.3562, 0.6627], ["O", 0.5129, 0.6358, 0.8152], ["Sm", 0.4751, 0.2788, 0.8591], ["Al", 0.6862, 0.6598, 0.5238], ["O", 0.9114, 0.9444, 0.6109], ["O", 0.6969, 0.4957, 0.5307], ["O", 0.7446, 0.2197, 0.4872], ["Al", 0.9416, 0.538, 0.8492], ["O", 0.0173, 0.5478, 0.4861], ["O", 0.4829, 0.2113, 0.9482], ["Sm", 0.4371, 0.1616, 0.6876], ["O", 0.2138, 0.709, 0.4751], ["Al", 0.6369, 0.1416, 0.6018], ["Al", 0.4253, 0.5816, 0.5295], ["O", 0.8605, 0.4696, 0.6122], ["O", 0.7555, 0.0012, 0.8672], ["O", 0.6471, 0.3018, 0.5942], ["Sm", 0.0085, 0.9254, 0.6823], ["O", 0.1519, 0.3076, 0.8873], ["Al", 0.9752, 0.972, 0.7787], ["Sm", 0.6861, 0.8634, 0.7228], ["O", 0.9519, 0.2081, 0.5755], ["O", 0.1294, 0.2683, 0.7201], ["O", 0.0416, 0.8337, 0.7547], ["O", 0.4466, 0.5007, 0.4815], ["O", 0.344, 0.3098, 0.7371], ["O", 0.3393, 0.8501, 0.5773], ["Al", 0.68, 0.6527, 0.817], ["Sm", 0.2557, 0.7608, 0.9317], ["Al", 0.4895, 0.3736, 0.7484], ["Sm", 0.2777, 0.0483, 0.6026], ["Al", 0.0874, 0.1884, 0.5423], ["O", 0.8265, 0.2874, 0.7224], ["O", 0.1877, 0.904, 0.6482], ["O", 0.2741, 0.5959, 0.5466], ["O", 0.2694, 0.2214, 0.6453], ["Al", 0.3639, 0.9546, 0.8502], ["O", 0.3032, 0.5737, 0.6505], ["Al", 0.2264, 0.1823, 0.757], ["Sm", 0.1967, 0.7306, 0.6126], ["O", 0.9828, 0.6922, 0.8455], ["Al", 0.6354, 0.9149, 0.8453], ["O", 0.7814, 0.5337, 0.8337], ["O", 0.3364, 0.4363, 0.8354], ["O", 0.9823, 0.9453, 0.478], ["O", 0.7598, 0.1385, 0.6381], ["O", 0.5223, 0.4791, 0.8856], ["Al", 0.1202, 0.2477, 0.6658], ["Sm", 0.9138, 0.8793, 0.5422], ["Al", 0.4476, 0.9483, 0.7589], ["O", 0.1824, 0.2631, 0.8041], ["O", 0.5588, 0.0364, 0.47], ["O", 0.3153, 0.2642, 0.4724], ["O", 0.0831, 0.7596, 0.5464], ["Sm", 0.9778, 0.3111, 0.7689], ["O", 0.3703, 0.8742, 0.4492], ["Sm", 0.8999, 0.3896, 0.5379], ["O", 0.1248, 0.1284, 0.988], ["Al", 0.4161, 0.5635, 0.8564], ["O", 0.0488, 0.2967, 0.5053], ["O", 0.8663, 0.3923, 0.4526], ["O", 0.0553, 0.4643, 0.8192], ["Sm", 0.2201, 0.4828, 0.7187], ["O", 0.7324, 0.5649, 0.9535], ["Al", 0.5873, 0.3872, 0.5521], ["O", 0.6779, 0.2462, 0.8791], ["O", 0.2627, 0.6422, 0.7673], ["Sm", 0.2672, 0.4212, 0.5956], ["Sm", 0.9241, 0.6667, 0.7464], ["Al", 0.9054, 0.106, 0.6167], ["O", 0.1039, 0.3989, 0.6462], ["O", 0.6255, 0.6194, 0.4459], ["O", 0.8452, 0.9919, 0.745], ["O", 0.7754, 0.7473, 0.4849], ["O", 0.9291, 0.4468, 0.8944], ["O", 0.6685, 0.5501, 0.666], ["Sm", 0.6975, 0.1648, 0.7585], ["Sm", 0.7171, 0.44, 0.899], ["O", 0.4747, 0.7867, 0.7333], ["Sm", 0.5496, 0.8749, 0.5795], ["O", 0.8645, 0.883, 0.9836], ["O", 0.3338, 0.065, 0.7422], ["O", 0.3019, 0.6692, 0.87], ["O", 0.02, 0.4984, 0.7311], ["Al", 0.0052, 0.3133, 0.9101], ["O", 0.6673, 0.051, 0.5546], ["O", 0.6036, 0.796, 0.6433], ["O", 0.9469, 0.1735, 0.8887], ["O", 0.6882, 0.036, 0.9646], ["O", 0.8417, 0.1951, 0.8093], ["O", 0.3619, 0.388, 0.9861], ["O", 0.4613, 0.531, 0.7364], ["O", 0.5588, 0.026, 0.719], ["O", 0.9943, 0.9411, 0.8338], ["O", 0.3725, 0.0487, 0.531], ["Al", 0.011, 0.5087, 0.6215], ["O", 0.7506, 0.7525, 0.5654], ["O", 0.4681, 0.7802, 0.9611], ["O", 0.2218, 0.9075, 0.8734], ["O", 0.0161, 0.6584, 0.6407], ["O", 0.5301, 0.7038, 0.5318], ["O", 0.0754, 0.5076, 0.5685], ["O", 0.088, 0.0847, 0.7723], ["O", 0.7286, 0.6986, 0.7662], ["Al", 0.3644, 0.2046, 0.5204], ["O", 0.1146, 0.0299, 0.551], ["Sm", 0.8923, 0.8421, 0.8849], ["Al", 0.8034, 0.155, 0.8625], ["Al", 0.1862, 0.3869, 0.8397], ["Sm", 0.7933, 0.68, 0.6319], ["O", 0.5742, 0.3046, 0.7049], ["O", 0.5019, 0.9253, 0.8778], ["Al", 0.4226, 0.6661, 0.7683], ["Sm", 0.129, 0.1058, 0.8528], ["O", 0.035, 0.7739, 0.945], ["O", 0.5207, 0.2555, 0.524], ["Sm", 0.5001, 1.0, 0.944], ["O", 0.2163, 0.5814, 0.9652], ["O", 0.3532, 0.8798, 0.8005], ["O", 0.0209, 0.1269, 0.6556], ["O", 0.8548, 0.781, 0.6907], ["Al", 0.1268, 0.6163, 0.5218], ["O", 0.7094, 0.7719, 0.8537], ["Sm", 0.2363, 0.9006, 0.5143], ["O", 0.4951, 0.0754, 0.6187], ["O", 0.4614, 0.471, 0.5699], ["Sm", 0.494, 0.642, 0.6739]]}, "definitions": "The barrier for holes is the channel's valence edge less the insulator's, and that for electrons is the insulator's conduction edge less the channel's. By our own rule, the glass's valence edge passes over one filled level for every 20 anions, which in oxides usually puts it 0.2 to 0.7 eV under the highest, and with nitrogen can put it further. Its conduction edge passes over up to as many empty levels that are spread over fewer than ten atoms.", "run_times": ["r²SCAN and HSE06 on the channel's crystal in our DFT code (8 atoms): 26 s on 16 vCPUs (Intel Xeon).", "melt, quench and vibrations of the glass with PET-MAD, 6 runs (105 atoms): 2,243 to 2,611 s each on 4 vCPUs (AMD EPYC).", "r²SCAN relaxation of the glass in our DFT code, 6 runs (105 atoms): 200 to 678 s each on 16 vCPUs (AMD EPYC, Intel Xeon).", "levels of the glass in our DFT code, once with HSE06 and twice with dielectric-dependent PBE0, 6 runs (105 atoms): 163 to 250 s each on 16 vCPUs (AMD EPYC).", "melt and quench of the insulator on the channel with PET-MAD, 10 runs (224 atoms): 530 to 1,203 s each on 16 vCPUs (AMD EPYC, Intel Xeon).", "r²SCAN relaxation of the stack in our DFT code, 10 runs (224 atoms): 123 to 314 s each on 16 vCPUs (AMD EPYC, Intel Xeon)."]}